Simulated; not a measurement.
{"formula": "MoSe1.857O0.143", "space_group": "R3m", "property": "random alloy", "of": {"alloy": "Mo(Se1-xOx)2", "x": 0.071}, "method": {"name": "r²SCAN+rVV10 on a special quasirandom cell of 105 atoms, at 0 K and without the entropy of mixing; the gap is HSE06's without spin–orbit coupling, self-consistent on one k-point, plus what a dense mesh adds in the end members, and with degenerate band edges averaged", "program": "The DFT code, and icet 4.0 for the arrangement", "known_error": "In our tests on 150 semiconductors to which it gave 1 to 4 eV, HSE06 missed the measured gap by 0.3 eV on average, and was up to about 1 eV too narrow in ionic ones."}, "notes": ["A point with no name holds a band edge of an end member, and in the alloy may lie on a valley's slope.", "The gap with spin–orbit coupling is HSE06's, less the 0.02 eV that the coupling takes from the end members' gaps in r²SCAN+rVV10, in proportion.", "The cell holds only 5 O atoms, so it is a rough stand-in for a random alloy, above all for the bowing.", "The distances are means over each shared site's 3 nearest atoms.", "O is spread evenly over 2 kinds of site, though real atoms may prefer one.", "The formation energy is relative to bcc Mo, trigonal Se and O₂ molecules.", "Coordinates of k are in the reciprocal axes of the conventional cell."], "values": {"band_gap_eV": 1.47, "band_gap_with_spin_orbit_eV": 1.45, "gap_type": "indirect", "valence_top_at": "zone-boundary point k = (0, 0, 1.5)", "conduction_bottom_at": "near k = (0.19, 0.19, 0)", "least_direct_gap_eV": 1.94, "gaps_to_the_conduction_edge_at_other_points_eV": {"near k = (0.33, 0.33, 0.25)": 1.5}, "bowing_at_this_x_eV": 0.29, "end_members_gaps_in_this_structure_eV": {"MoSe2": 1.41, "MoO2": 1.15}, "mixing_energy_meV_per_atom": 25.6, "interaction_parameter_eV_per_shared_site": 0.579, "formation_energy_eV_per_atom": -0.822, "density_g_per_cm3": 6.68, "volume_Å3_per_atom": 20.3, "volume_above_vegards_law_percent": 2.3, "mean_nearest_neighbour_distances_Å": {"Mo–Se": 2.53, "Mo–O": 2.06}}, "structure": {"cell": {"a": 3.263, "c": 19.82}, "sites": [["Mo", "3a", 0, 0, 0], [{"Se": 0.929, "O": 0.071}, "3a", 0, 0, 0.2508], [{"Se": 0.929, "O": 0.071}, "3a", 0, 0, 0.415]], "relaxed_in": "r²SCAN+rVV10", "starting_structure": "one between the relaxed MoSe2 and MoO2, both begun in the structure of MoSe2, which is a calculated one from the Open Quantum Materials Database"}, "ground_state": {"method": "r²SCAN+rVV10", "program": "dft", "energy_above_hull_meV_per_atom": 32}, "notes_on_the_results": {"notes": ["The bowing is of the gap from zone-boundary point k = (0, 0, 1.5) to near k = (0.19, 0.19, 0), which is 1.41 eV in MoSe2 and 2.57 in MoO2.", "Among measured and predicted phases the hull is of MoSe2 (R3m) and MoO2 (P2_1/c), and lies 6 meV per atom below the end members in this structure, from which the mixing energy is taken.", "The structure is the supercell's average, in MoSe2's symmetry, and the atoms lie up to 0.73 Å from its sites. A learned potential took the relaxation's first steps, and DFT finished it."]}, "run_times": {"this_property": ["r²SCAN+rVV10 single point (3 atoms, 196 k-points, spin-polarised): 5 s on 4 vCPUs (AMD EPYC).", "r²SCAN+rVV10 relaxation, 3 runs (3 atoms): from 3 s (196 k-points, 2 steps) to 7 s (722 k-points, 4 steps) on 4 vCPUs (AMD EPYC), summing to 15 s.", "r²SCAN+rVV10 single point with band energies, 3 runs (3 atoms, 196 k-points): from 3 s (bands at 19 k-points) to 5 s (bands at 112 k-points) on 4 vCPUs (AMD EPYC), summing to 11 s.", "The learned potential PET-MAD, first guess at the structure, which DFT may not use (3 atoms): 13 s on 4 vCPUs (AMD EPYC).", "r²SCAN+rVV10 single point, 9 runs: from 3 s (3 atoms, 392 k-points, light settings) to 10 s (3 atoms, 280 k-points) on 4 vCPUs (AMD EPYC), summing to 50 s.", "r²SCAN+rVV10 relaxation, 5 runs (3 atoms): from 3 s (256 k-points, 2 steps) to 9 s (256 k-points, 8 steps) on 4 vCPUs (AMD EPYC), summing to 27 s.", "r²SCAN+rVV10 relaxation (105 atoms, 2×2×2 k-mesh, 6 steps): 98 s on 16 vCPUs (AMD EPYC).", "r²SCAN+rVV10 single point with band energies, 5 runs (3 atoms): from 4 s (784 k-points, bands at 25 k-points) to 7 s (784 k-points, bands at 398 k-points) on 4 vCPUs (AMD EPYC), summing to 25 s.", "r²SCAN+rVV10 single point with band energies (105 atoms, 1 k-point, bands at 10 k-points): 62 s on 16 vCPUs (AMD EPYC).", "The learned potential PET-MAD, relaxations of the shaken end members, with the choice of their supercell (105 atoms): 38 s on 4 vCPUs (Intel Xeon).", "HSE06 single point with band energies, 4 runs (3 atoms, bands at 3 k-points): from 6 s (500 k-points) to 16 s (256 k-points) on 16 vCPUs, summing to 43 s.", "icet and the learned potential PET-MAD, search for a special quasirandom structure, and its relaxation to start DFT from (105 atoms): 57 s on 4 vCPUs (Intel Xeon).", "r²SCAN+rVV10+SOC single point with band energies, 2 runs (3 atoms, 35 k-points, bands at 3 k-points): 5 to 11 s each on 4 vCPUs (AMD EPYC).", "HSE06 single point with unfolded bands (105 atoms, 1 k-point, bands at 3 k-points): 37 min on 32 vCPUs (AMD EPYC).", "Together these used 21 vCPU-hours.", "Its runs, timed or not, include those on its pure end members."]}}